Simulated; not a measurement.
{"formula": "ThMg2", "space_group": "Fd-3m", "property": "surface energy and work function", "of": {"face": "(1 1 0)", "termination": "half a plane of Mg, with ThMg at 1.51 Å beneath it as cut"}, "method": {"name": "r²SCAN on a slab", "program": "dft", "known_error": "In our r²SCAN tests, work functions were 0.2 eV too low on average and up to 0.7 (37 faces of 16 crystals), and five elements' mean surface energies within 21% of measurement; compounds' are untested."}, "notes": ["The surface stress is rough: in our test on one face of a metal, it went from 0.8 to 1.9 N/m with the mesh and the thickness.", "The cut leaves half of one plane on each side, and a face that ends in a whole plane can have very different values.", "The cut breaks 27.0 Th–Mg (3.55 Å), 11.6 Mg–Mg (3.03 Å) and 3.9 Th–Th (3.71 Å) bonds per nm², for the two new faces together.", "The slab is bare and stoichiometric. A learned potential (PET-OMat) chose its cut and starting positions, from which r²SCAN relaxed it. A reconstruction may have been missed, and no other thickness was tried.", "The values leave out spin–orbit coupling."], "values": {"surface_energy_J_per_m2": 1.08, "work_function_eV": 3.61, "tensile_surface_stress_averaged_over_directions_N_per_m": 0.5, "outer_atoms_move_out_from_slab_middle_A": {"Mg": -0.05}}, "structure": {"origin_choice": 2, "cell": {"a": 8.556}, "sites": [["Th", "8a", 0.125, 0.125, 0.125], ["Mg", "16d", 0.5, 0.5, 0.5]], "relaxed_in": "r²SCAN", "starting_structure": "a measured one from the Crystallography Open Database", "slab": {"atoms": 60, "thickness_A": 15.1, "surface_cell": {"a": 8.56, "b": 12.1, "gamma": 90.0}}}, "ground_state": {"method": "r²SCAN", "program": "dft", "energy_above_hull_meV_per_atom": 4, "magnetic_order": "none"}, "notes_on_the_results": {"notes": ["Another cut of this face gives 1.08 J/m², as the mean of its two sides."]}, "run_times": {"this_property": ["The learned potential PET-OMat, first guess at the structure, which DFT may not use (6 atoms): 6 s on 4 vCPUs (Intel Xeon).", "The learned potential PET-OMat, screening and relaxations of candidate slabs, 4 runs (at most 112 atoms): from 32 s (1 face) to 2.4 min (7 faces) on 16 vCPUs (AMD EPYC), summing to 4.1 min.", "r²SCAN relaxation in a fixed cell (18 atoms, 36 k-points, cell with vacuum, 5 steps): 68 s on 4 vCPUs (AMD EPYC).", "r²SCAN relaxation in a fixed cell (48 atoms, 18 k-points, cell with vacuum, 4 steps): 4 s on one H100 GPU.", "r²SCAN relaxation in a fixed cell (60 atoms, 15 k-points, cell with vacuum, 5 steps): 2.0 min on 16 vCPUs (AMD EPYC).", "r²SCAN single point, 5 runs: from 20 s (6 atoms, 1,134 k-points) to 2.6 min (48 atoms, 45 k-points, cell with vacuum) on 4 vCPUs, summing to 6.5 min.", "r²SCAN single point (60 atoms, 35 k-points, cell with vacuum): 2.6 min on 16 vCPUs (AMD EPYC).", "r²SCAN relaxation in a fixed cell, 2 runs (cell with vacuum, 4 steps): 50 s (24 atoms, 36 k-points) and 56 s (30 atoms, 30 k-points) on 16 vCPUs (Intel Xeon).", "r²SCAN single point, 2 runs (cell with vacuum): 44 s (24 atoms, 81 k-points) and 55 s (30 atoms, 63 k-points) on 16 vCPUs (Intel Xeon).", "r²SCAN single point, 2 runs (6 atoms): 77 s (1,296 k-points) and 2.4 min (1,386 k-points) on 4 vCPUs (Intel Xeon).", "Together these used 4.0 vCPU-hours and 4 s of an H100.", "These runs were for 5 cuts of its faces together."]}}